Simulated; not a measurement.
{"material": "amorphous MgO on monolayer MoTe₂", "family": "amorphous insulators on monolayer channels", "design": {"channel": "MoTe2", "host": "Mg", "guest": null, "share": 0.5, "nitrogen": 0}, "what": "one periodic stack of amorphous MgO and monolayer MoTe₂, with two interfaces", "formula": "Mg90Mo12H8O94Te24", "method": "A stack is periodic, with one perfect trigonal prismatic sheet of 12 formula units between the two faces of a film of the insulator. The film was melted and quenched alone by the learned potential PET-MAD, with every mass set to 25 u, and four hydrogens on each face, which extra anions balance (two H₂O in an oxide). Restraints kept it within 21 Å, the anions apart, and each hydrogen on an anion near its face. That potential, with D3's dispersion, laid the sheet on the film and set the stack's height. Then r²SCAN+rVV10 relaxed its atoms for up to about eight steps at Γ, and r²SCAN at one other k-point lined up the sheet and the film's middle by the potentials at their atoms. The insulator's edges are medians over 6 cells of the glass alone, which PET-MAD quenched and r²SCAN relaxed. They are from PBE0 with 1/ε∞ of exact exchange, in one snapshot of PET-MAD's zero-point and 300 K vibrations. The sheet is cut from the 2H crystal, as r²SCAN+rVV10 relaxes that. Its edges are the free sheet's in HSE06, each moved as spin–orbit coupling moves r²SCAN's. The code is our DFT code, but for the crystal, the spin–orbit shifts and the glass's ε∞, which are VASP's.", "check_against_measurements": {"summary": "This method failed its check, against 20 barriers for holes by photoemission on MoS₂ and WS₂ of one or more layers. A change of insulator was 1.31 eV off (root mean square), where 0.5 was allowed and predicting no change gives 1.28. The values were 1.0 eV off, and the worst, one each of TiO₂ and ZnO, 2.5 eV. Three changes of channel on silica were 0.95 eV off, against 0.57. Six conduction edges by internal photoemission were from 0.4 eV too low to 1.4 eV too high. These figures are from before hydrogen was tethered to the anions in the melt. The channel's gap, which the barrier for electrons subtracts, is unchecked, as are the density, the permittivity and the bonds.", "properties": {}}, "caveats": ["The barriers rest on the dipoles of the film's faces, which the potential and the assumed amount of hydrogen set, and the standard errors leave that out. The potential feels no long-range field, and nothing keeps a film unpolarised. So a stack's barriers are for the film's middle, between faces whose own can differ by 2 eV. An insulator that is grown on a sheet may meet it quite differently, and its screening of the sheet's gap isn't included.", "A stack has a gap if r²SCAN gives it over 0.3 eV at its one k-point. The others are averaged in, and the mean is unsound if they are the majority.", "By our own rule, a cell is partly crystallised if its cations' strongest Bragg peak is over half a perfect crystal's. Glassy ones have 0.15 to 0.4 of it, and some lie between.", "The hybrid's gaps of these glasses can miss those of real films by about 2 eV either way. Silica's is 9.9 eV against a measured 8.9 (Afanas'ev and Stesmans, 2000).", "The quick quench leaves defects in some films, such as molecules of water, or silicon with under four anions."], "this_stack": {"electron_barrier_ev": 2.125, "hole_barrier_ev": 2.163, "r2scan_gap_at_one_k_point_ev": 1.445}, "mean_of_all_stacks": {"electron_barrier_ev": 2.377, "hole_barrier_ev": 1.91, "percent_with_a_gap": 100.0}, "partly_crystallised": false, "strongest_bragg_peak_of_the_cations": 0.265, "closest_pair_across_without_hydrogen": {"atoms": "Te–O", "angstrom": 3.04}, "hydrogens_on_no_anion": 0, "quench_ps": 15.0, "structure_from_learned_potential": {"lattice_angstrom": [[12.271, 0.0, 0.0], [-6.135, 10.627, 0.0], [0.0, 0.0, 26.477]], "sites_fractional": [["Mo", 0.1631, 0.6626, 0.0713], ["Te", 0.832, 0.3269, 0.0057], ["Te", 0.829, 0.3273, 0.1404], ["Mo", 0.3311, 0.9979, 0.0718], ["Te", 0.9964, 0.662, 0.0039], ["Te", 0.9974, 0.6609, 0.1403], ["Mo", 0.1629, 0.1622, 0.0727], ["Te", 0.8311, 0.8297, 0.0046], ["Te", 0.8302, 0.8281, 0.1411], ["Mo", 0.3305, 0.4967, 0.0713], ["Te", 0.9967, 0.1624, 0.0053], ["Te", 0.9975, 0.1623, 0.1416], ["Mo", 0.4989, 0.8323, 0.0707], ["Te", 0.1624, 0.4945, 0.0042], ["Te", 0.1647, 0.4986, 0.1397], ["Mo", 0.4974, 0.3288, 0.0714], ["Te", 0.1607, 0.9944, 0.0058], ["Te", 0.1633, 0.9948, 0.1403], ["Mo", 0.6654, 0.6633, 0.0718], ["Te", 0.3296, 0.328, 0.0039], ["Te", 0.3304, 0.3292, 0.1383], ["Mo", 0.8307, 0.9958, 0.0733], ["Te", 0.4989, 0.6637, 0.004], ["Te", 0.4977, 0.6663, 0.1378], ["Mo", 0.6622, 0.1621, 0.0721], ["Te", 0.3304, 0.8306, 0.0033], ["Te", 0.3315, 0.8297, 0.1375], ["Mo", 0.8318, 0.4949, 0.072], ["Te", 0.4976, 0.1632, 0.0032], ["Te", 0.4966, 0.1633, 0.1403], ["Mo", 0.9953, 0.8268, 0.073], ["Te", 0.6649, 0.4957, 0.0038], ["Te", 0.6657, 0.4952, 0.1387], ["Mo", 0.998, 0.3289, 0.0736], ["Te", 0.6663, 0.9977, 0.004], ["Te", 0.663, 0.9968, 0.1401], ["Mg", 0.0015, 0.6846, 0.5856], ["Mg", 0.7252, 0.0787, 0.3996], ["O", 0.705, 0.8873, 0.5887], ["Mg", 0.8093, 0.3982, 0.6295], ["Mg", 0.6156, 0.1434, 0.7832], ["Mg", 0.2058, 0.241, 0.2939], ["Mg", 0.8264, 0.6597, 0.6736], ["O", 0.5245, 0.0079, 0.2912], ["Mg", 0.1643, 0.4233, 0.6529], ["O", 0.9481, 0.0492, 0.653], ["O", 0.4516, 0.7938, 0.7213], ["O", 0.5919, 0.427, 0.3885], ["Mg", 0.2481, 0.4926, 0.474], ["Mg", 0.7475, 0.9375, 0.5197], ["O", 0.8297, 0.3984, 0.4463], ["Mg", 0.6579, 0.6727, 0.2693], ["O", 0.2735, 0.8762, 0.2585], ["Mg", 0.6727, 0.447, 0.3238], ["O", 0.031, 0.795, 0.5004], ["Mg", 0.5731, 0.5384, 0.8401], ["O", 0.4853, 0.574, 0.7771], ["O", 0.271, 0.1014, 0.7911], ["O", 0.7385, 0.8622, 0.2858], ["O", 0.5249, 0.8488, 0.8296], ["Mg", 0.5183, 0.5007, 0.6397], ["Mg", 0.1703, 0.1673, 0.7613], ["Mg", 0.5664, 0.9294, 0.6019], ["O", 0.3691, 0.372, 0.3256], ["O", 0.1258, 0.0152, 0.5961], ["O", 0.1722, 0.3697, 0.4136], ["O", 0.7664, 0.5853, 0.741], ["O", 0.5249, 0.1241, 0.8458], ["Mg", 0.4376, 0.2483, 0.3639], ["Mg", 0.4251, 0.7273, 0.3467], ["O", 0.9781, 0.5822, 0.8217], ["Mg", 0.6641, 0.6728, 0.7466], ["Mg", 0.9663, 0.049, 0.4491], ["Mg", 0.1307, 0.1522, 0.6387], ["O", 0.9587, 0.5525, 0.5351], ["Mg", 0.6306, 0.943, 0.7281], ["Mg", 0.7148, 0.5693, 0.4286], ["O", 0.5684, 0.3066, 0.5022], ["O", 0.7756, 0.6114, 0.2891], ["Mg", 0.0331, 0.232, 0.5431], ["Mg", 0.2258, 0.2701, 0.4496], ["Mg", 0.8912, 0.5292, 0.269], ["Mg", 0.4374, 0.9393, 0.845], ["O", 0.2361, 0.9353, 0.6933], ["Mg", 0.9195, 0.9572, 0.3022], ["Mg", 0.1137, 0.0175, 0.5205], ["Mg", 0.0305, 0.2444, 0.3703], ["Mg", 0.2588, 0.9759, 0.6219], ["O", 0.8976, 0.6527, 0.4071], ["O", 0.6677, 0.1211, 0.4621], ["O", 0.2745, 0.1686, 0.249], ["O", 0.5352, 0.5967, 0.5703], ["Mg", 0.9384, 0.516, 0.3744], ["Mg", 0.4589, 0.6816, 0.6711], ["Mg", 0.6608, 0.9659, 0.3038], ["O", 0.789, 0.3793, 0.8942], ["O", 0.2739, 0.0225, 0.8849], ["O", 0.6632, 0.0292, 0.659], ["O", 0.0551, 0.1272, 0.3303], ["Mg", 0.3922, 0.1772, 0.8457], ["O", 0.85, 0.1191, 0.5497], ["O", 0.5534, 0.0436, 0.5546], ["O", 0.3545, 0.4926, 0.6635], ["Mg", 0.9462, 0.3282, 0.4513], ["O", 0.0653, 0.379, 0.5054], ["O", 0.2412, 0.5703, 0.8006], ["O", 0.9551, 0.3061, 0.8042], ["O", 0.5247, 0.6466, 0.3218], ["Mg", 0.5382, 0.1968, 0.566], ["Mg", 0.2031, 0.7334, 0.3071], ["O", 0.0184, 0.8325, 0.7969], ["Mg", 0.6299, 0.1991, 0.3184], ["Mg", 0.4628, 0.699, 0.5458], ["O", 0.3602, 0.6353, 0.416], ["Mg", 0.435, 0.3172, 0.2584], ["O", 0.4371, 0.7603, 0.6109], ["O", 0.8549, 0.7412, 0.595], ["O", 0.1932, 0.8102, 0.5851], ["O", 0.7974, 0.3966, 0.3256], ["Mg", 0.0896, 0.5103, 0.5483], ["Mg", 0.7746, 0.4338, 0.5159], ["O", 0.0963, 0.9933, 0.4308], ["O", 0.3313, 0.8969, 0.46], ["Mg", 0.9051, 0.8952, 0.8112], ["Mg", 0.5841, 0.1316, 0.6724], ["O", 0.6328, 0.6651, 0.6708], ["O", 0.5369, 0.1515, 0.3825], ["Mg", 0.5409, 0.7523, 0.4361], ["O", 0.5046, 0.5062, 0.2393], ["Mg", 0.4901, 0.5112, 0.3765], ["Mg", 0.2225, 0.0024, 0.2743], ["Mg", 0.1112, 0.4668, 0.2724], ["O", 0.7268, 0.3033, 0.688], ["O", 0.0457, 0.9042, 0.2951], ["O", 0.3278, 0.8114, 0.3586], ["Mg", 0.6867, 0.7314, 0.604], ["Mg", 0.3395, 0.0914, 0.7267], ["O", 0.4416, 0.5503, 0.878], ["O", 0.623, 0.6606, 0.4163], ["O", 0.0291, 0.3964, 0.7041], ["O", 0.9038, 0.1571, 0.4221], ["Mg", 0.8478, 0.2872, 0.7377], ["O", 0.4506, 0.3531, 0.5875], ["Mg", 0.2792, 0.0385, 0.4333], ["Mg", 0.9319, 0.7377, 0.3291], ["O", 0.9534, 0.4223, 0.2423], ["O", 0.7371, 0.7039, 0.8277], ["Mg", 0.2719, 0.7387, 0.4254], ["O", 0.5168, 0.3599, 0.844], ["Mg", 0.6726, 0.4017, 0.7334], ["Mg", 0.5088, 0.9711, 0.4866], ["Mg", 0.7001, 0.7886, 0.3608], ["Mg", 0.8758, 0.6532, 0.8021], ["Mg", 0.6379, 0.2638, 0.4376], ["O", 0.2661, 0.5962, 0.3065], ["Mg", 0.8835, 0.124, 0.8032], ["O", 0.2355, 0.3453, 0.7737], ["O", 0.3535, 0.4004, 0.4994], ["Mg", 0.2218, 0.8764, 0.5168], ["Mg", 0.9873, 0.6213, 0.4661], ["O", 0.1409, 0.7003, 0.7262], ["Mg", 0.1887, 0.9324, 0.8235], ["Mg", 0.1846, 0.5124, 0.3762], ["O", 0.8279, 0.9768, 0.8547], ["Mg", 0.8509, 0.741, 0.5221], ["Mg", 0.1129, 0.4068, 0.7695], ["Mg", 0.3845, 0.4165, 0.728], ["Mg", 0.9648, 0.9064, 0.6259], ["O", 0.0291, 0.3878, 0.3397], ["O", 0.8604, 0.8875, 0.4861], ["Mg", 0.3259, 0.4791, 0.8225], ["O", 0.2825, 0.0415, 0.3502], ["Mg", 0.7274, 0.1667, 0.5323], ["Mg", 0.2685, 0.7059, 0.5949], ["Mg", 0.3276, 0.8588, 0.7291], ["O", 0.9416, 0.8334, 0.6923], ["Mg", 0.8935, 0.9574, 0.7161], ["Mg", 0.3889, 0.2416, 0.4983], ["O", 0.7325, 0.3066, 0.5699], ["Mg", 0.9486, 0.8264, 0.4325], ["Mg", 0.412, 0.2571, 0.649], ["O", 0.1522, 0.3006, 0.6014], ["Mg", 0.5523, 0.4735, 0.5267], ["O", 0.2899, 0.0611, 0.5126], ["Mg", 0.8908, 0.4081, 0.8331], ["O", 0.2833, 0.8467, 0.806], ["O", 0.3432, 0.2202, 0.4276], ["O", 0.1001, 0.5861, 0.4215], ["O", 0.7596, 0.1407, 0.3259], ["Mg", 0.1488, 0.6658, 0.7984], ["Mg", 0.1071, 0.0078, 0.3586], ["Mg", 0.4148, 0.708, 0.786], ["Mg", 0.3227, 0.4044, 0.5727], ["Mg", 0.8115, 0.0528, 0.6204], ["O", 0.5197, 0.3885, 0.6968], ["O", 0.279, 0.616, 0.5296], ["Mg", 0.6382, 0.3082, 0.8549], ["O", 0.6109, 0.8862, 0.3769], ["Mg", 0.8774, 0.3064, 0.2995], ["O", 0.1334, 0.5485, 0.6198], ["O", 0.2601, 0.1939, 0.6917], ["O", 0.9139, 0.5739, 0.6462], ["O", 0.7299, 0.3297, 0.7897], ["O", 0.4826, 0.0588, 0.7338], ["O", 0.2036, 0.378, 0.2525], ["Mg", 0.3721, 0.5138, 0.2851], ["Mg", 0.411, 0.9899, 0.3531], ["O", 0.9899, 0.0606, 0.7733], ["O", 0.5458, 0.2878, 0.2956], ["O", 0.4428, 0.125, 0.6303], ["O", 0.0233, 0.6415, 0.3154], ["Mg", 0.0513, 0.563, 0.6818], ["Mg", 0.0772, 0.8216, 0.7254], ["O", 0.8841, 0.8622, 0.3688], ["O", 0.5628, 0.8404, 0.4976], ["O", 0.7302, 0.5689, 0.5027], ["Mg", 0.6676, 0.8282, 0.8285], ["O", 0.7346, 0.8617, 0.7553], ["O", 0.0962, 0.1562, 0.4975], ["O", 0.744, 0.1058, 0.7613], ["H", 0.1955, 0.3491, 0.2182], ["H", 0.5019, 0.5116, 0.2031], ["H", 0.2718, 0.8564, 0.2232], ["H", 0.455, 0.9693, 0.2675], ["H", 0.2539, 0.0056, 0.9199], ["H", 0.8355, 0.9881, 0.8906], ["H", 0.8219, 0.4499, 0.9165], ["H", 0.4278, 0.5496, 0.9136]]}, "structure_after_r2scan": {"lattice_angstrom": [[12.271, 0.0, 0.0], [-6.135, 10.627, 0.0], [0.0, 0.0, 26.477]], "sites_fractional": [["Mo", 0.0938, 0.6038, 0.0673], ["Te", 0.7606, 0.2663, 0.0009], ["Te", 0.7631, 0.2703, 0.1382], ["Mo", 0.2599, 0.9389, 0.0683], ["Te", 0.9278, 0.6057, 0.0005], ["Te", 0.929, 0.6035, 0.1366], ["Mo", 0.0949, 0.104, 0.0683], ["Te", 0.7613, 0.7715, 0.0008], ["Te", 0.7588, 0.7681, 0.1372], ["Mo", 0.2609, 0.4397, 0.0653], ["Te", 0.9269, 0.1032, 0.0013], ["Te", 0.9292, 0.1043, 0.1371], ["Mo", 0.4305, 0.7748, 0.0677], ["Te", 0.0911, 0.4365, 0.9987], ["Te", 0.0961, 0.4393, 0.135], ["Mo", 0.4285, 0.2712, 0.0672], ["Te", 0.0916, 0.9361, 0.0006], ["Te", 0.0946, 0.9387, 0.1372], ["Mo", 0.5945, 0.6038, 0.0678], ["Te", 0.2613, 0.2704, 0.999], ["Te", 0.2629, 0.2747, 0.134], ["Mo", 0.7606, 0.9367, 0.0696], ["Te", 0.4305, 0.609, 0.9992], ["Te", 0.4247, 0.6052, 0.1335], ["Mo", 0.5957, 0.1035, 0.0698], ["Te", 0.2621, 0.7732, 0.9999], ["Te", 0.2607, 0.7706, 0.1343], ["Mo", 0.7642, 0.4353, 0.068], ["Te", 0.4311, 0.1045, 0.0013], ["Te", 0.4274, 0.1055, 0.1366], ["Mo", 0.9272, 0.7708, 0.0693], ["Te", 0.5977, 0.438, 0.9998], ["Te", 0.5971, 0.4347, 0.1341], ["Mo", 0.9277, 0.2704, 0.069], ["Te", 0.5974, 0.9401, 0.0003], ["Te", 0.5944, 0.9371, 0.1378], ["Mg", 0.0114, 0.6936, 0.5875], ["Mg", 0.7387, 0.0909, 0.3999], ["O", 0.7154, 0.8975, 0.5894], ["Mg", 0.8249, 0.4072, 0.6315], ["Mg", 0.629, 0.1556, 0.7856], ["Mg", 0.2166, 0.2555, 0.2901], ["Mg", 0.8377, 0.67, 0.676], ["O", 0.5371, 0.0193, 0.2911], ["Mg", 0.1785, 0.4362, 0.6542], ["O", 0.9603, 0.0591, 0.6546], ["O", 0.4669, 0.8059, 0.7246], ["O", 0.6035, 0.44, 0.3868], ["Mg", 0.2609, 0.5061, 0.4743], ["Mg", 0.7586, 0.9482, 0.5203], ["O", 0.8436, 0.4091, 0.4474], ["Mg", 0.6716, 0.686, 0.2687], ["O", 0.2887, 0.8895, 0.256], ["Mg", 0.6864, 0.4588, 0.3229], ["O", 0.0433, 0.8074, 0.4989], ["Mg", 0.5838, 0.545, 0.8421], ["O", 0.4976, 0.5843, 0.7816], ["O", 0.2859, 0.1128, 0.7925], ["O", 0.7506, 0.8751, 0.284], ["O", 0.5334, 0.8461, 0.8354], ["Mg", 0.5299, 0.5128, 0.6418], ["Mg", 0.1839, 0.1777, 0.7633], ["Mg", 0.5788, 0.9417, 0.6034], ["O", 0.3801, 0.385, 0.3231], ["O", 0.14, 0.0277, 0.5983], ["O", 0.1811, 0.3807, 0.4141], ["O", 0.78, 0.5966, 0.744], ["O", 0.5384, 0.1306, 0.8499], ["Mg", 0.4513, 0.2598, 0.3639], ["Mg", 0.4378, 0.7412, 0.346], ["O", 0.991, 0.594, 0.8272], ["Mg", 0.6772, 0.6832, 0.7491], ["Mg", 0.9798, 0.0623, 0.4504], ["Mg", 0.1433, 0.1645, 0.6404], ["O", 0.9714, 0.5647, 0.536], ["Mg", 0.6464, 0.9552, 0.7292], ["Mg", 0.725, 0.5804, 0.4284], ["O", 0.5821, 0.3173, 0.503], ["O", 0.7883, 0.6224, 0.2871], ["Mg", 0.0465, 0.2444, 0.5443], ["Mg", 0.2378, 0.2825, 0.45], ["Mg", 0.904, 0.5412, 0.2681], ["Mg", 0.4553, 0.9459, 0.8455], ["O", 0.2493, 0.9444, 0.6953], ["Mg", 0.9316, 0.9675, 0.301], ["Mg", 0.1279, 0.031, 0.5232], ["Mg", 0.0427, 0.2547, 0.3689], ["Mg", 0.2712, 0.9861, 0.6237], ["O", 0.9081, 0.6625, 0.4065], ["O", 0.6796, 0.1297, 0.4626], ["O", 0.2883, 0.183, 0.2458], ["O", 0.5467, 0.608, 0.5723], ["Mg", 0.9503, 0.5305, 0.3739], ["Mg", 0.4722, 0.6952, 0.6728], ["Mg", 0.674, 0.9785, 0.3038], ["O", 0.8073, 0.3926, 0.8982], ["O", 0.2711, 0.0446, 0.8882], ["O", 0.6768, 0.0409, 0.6607], ["O", 0.0676, 0.14, 0.3273], ["Mg", 0.4054, 0.1863, 0.8478], ["O", 0.8632, 0.1306, 0.551], ["O", 0.566, 0.0548, 0.5556], ["O", 0.3678, 0.5069, 0.6674], ["Mg", 0.9655, 0.344, 0.4511], ["O", 0.0799, 0.3914, 0.5066], ["O", 0.2536, 0.5803, 0.8044], ["O", 0.969, 0.3168, 0.8065], ["O", 0.5373, 0.6598, 0.3208], ["Mg", 0.551, 0.2081, 0.5678], ["Mg", 0.2169, 0.7471, 0.3055], ["O", 0.0316, 0.843, 0.7996], ["Mg", 0.643, 0.211, 0.3177], ["Mg", 0.4759, 0.7116, 0.5473], ["O", 0.3711, 0.6468, 0.4147], ["Mg", 0.4482, 0.3324, 0.2588], ["O", 0.4488, 0.7728, 0.6128], ["O", 0.8693, 0.7531, 0.5957], ["O", 0.2037, 0.8213, 0.5857], ["O", 0.8124, 0.4094, 0.3247], ["Mg", 0.1021, 0.5223, 0.5494], ["Mg", 0.7873, 0.4446, 0.5169], ["O", 0.1068, 0.0065, 0.4286], ["O", 0.3435, 0.9076, 0.4599], ["Mg", 0.9202, 0.9076, 0.8133], ["Mg", 0.5972, 0.1427, 0.6746], ["O", 0.6482, 0.6771, 0.6728], ["O", 0.5518, 0.1655, 0.3823], ["Mg", 0.5517, 0.7633, 0.4361], ["O", 0.5189, 0.522, 0.2375], ["Mg", 0.5013, 0.5231, 0.3752], ["Mg", 0.2382, 0.0167, 0.2726], ["Mg", 0.1246, 0.4795, 0.2696], ["O", 0.7406, 0.3141, 0.6905], ["O", 0.0606, 0.9171, 0.2935], ["O", 0.339, 0.8241, 0.358], ["Mg", 0.7005, 0.7428, 0.6052], ["Mg", 0.3529, 0.1018, 0.7279], ["O", 0.4389, 0.5223, 0.8855], ["O", 0.6339, 0.672, 0.4156], ["O", 0.042, 0.4077, 0.7061], ["O", 0.918, 0.1699, 0.4217], ["Mg", 0.8613, 0.2975, 0.7396], ["O", 0.4642, 0.3665, 0.5897], ["Mg", 0.2881, 0.0497, 0.4332], ["Mg", 0.9449, 0.7501, 0.3278], ["O", 0.9644, 0.434, 0.239], ["O", 0.7485, 0.7125, 0.8312], ["Mg", 0.2825, 0.7501, 0.4245], ["O", 0.5324, 0.3671, 0.8491], ["Mg", 0.6864, 0.4133, 0.7353], ["Mg", 0.5202, 0.9814, 0.4876], ["Mg", 0.7119, 0.8002, 0.3605], ["Mg", 0.8886, 0.6638, 0.8054], ["Mg", 0.6524, 0.273, 0.4388], ["O", 0.2794, 0.6107, 0.3043], ["Mg", 0.8978, 0.1347, 0.805], ["O", 0.2474, 0.355, 0.7762], ["O", 0.3676, 0.4121, 0.4995], ["Mg", 0.2318, 0.8862, 0.5166], ["Mg", 0.9973, 0.6306, 0.4662], ["O", 0.1527, 0.7093, 0.7301], ["Mg", 0.2016, 0.9456, 0.8263], ["Mg", 0.1971, 0.523, 0.3746], ["O", 0.8425, 0.9889, 0.8571], ["Mg", 0.8651, 0.7538, 0.5222], ["Mg", 0.1263, 0.4179, 0.7714], ["Mg", 0.3958, 0.4264, 0.7303], ["Mg", 0.9788, 0.917, 0.6277], ["O", 0.0468, 0.3974, 0.3354], ["O", 0.8717, 0.8995, 0.4861], ["Mg", 0.3352, 0.4857, 0.8262], ["O", 0.2979, 0.0564, 0.3485], ["Mg", 0.7406, 0.1783, 0.5329], ["Mg", 0.2802, 0.7179, 0.5957], ["Mg", 0.3404, 0.8687, 0.732], ["O", 0.9551, 0.8435, 0.6942], ["Mg", 0.9074, 0.9677, 0.7179], ["Mg", 0.4032, 0.2528, 0.4972], ["O", 0.7457, 0.3179, 0.5717], ["Mg", 0.9604, 0.8386, 0.4314], ["Mg", 0.425, 0.2692, 0.6509], ["O", 0.1665, 0.3133, 0.6029], ["Mg", 0.5655, 0.486, 0.528], ["O", 0.3013, 0.0719, 0.5122], ["Mg", 0.9053, 0.4186, 0.8353], ["O", 0.2965, 0.8588, 0.8101], ["O", 0.3549, 0.2321, 0.4269], ["O", 0.1107, 0.5952, 0.4205], ["O", 0.7736, 0.1534, 0.3256], ["Mg", 0.1615, 0.6769, 0.8026], ["Mg", 0.1222, 0.0233, 0.3566], ["Mg", 0.4278, 0.7143, 0.7879], ["Mg", 0.3356, 0.4153, 0.5725], ["Mg", 0.8242, 0.0624, 0.6213], ["O", 0.5326, 0.4005, 0.6994], ["O", 0.2919, 0.6288, 0.5305], ["Mg", 0.6542, 0.3167, 0.8589], ["O", 0.6225, 0.8979, 0.3764], ["Mg", 0.8913, 0.3184, 0.2982], ["O", 0.1457, 0.5606, 0.6213], ["O", 0.2726, 0.2052, 0.6936], ["O", 0.9253, 0.5838, 0.6485], ["O", 0.7431, 0.3408, 0.7928], ["O", 0.4961, 0.0693, 0.7365], ["O", 0.2211, 0.3964, 0.248], ["Mg", 0.3862, 0.5292, 0.2833], ["Mg", 0.4253, 0.003, 0.3537], ["O", 0.0037, 0.0715, 0.7749], ["O", 0.5596, 0.3001, 0.2941], ["O", 0.4558, 0.1363, 0.6326], ["O", 0.0368, 0.6538, 0.3142], ["Mg", 0.0648, 0.5753, 0.6838], ["Mg", 0.09, 0.8316, 0.7277], ["O", 0.8947, 0.87, 0.3667], ["O", 0.5741, 0.8506, 0.4981], ["O", 0.7431, 0.5807, 0.5028], ["Mg", 0.6832, 0.8392, 0.8313], ["O", 0.7487, 0.8725, 0.758], ["O", 0.1098, 0.1681, 0.4988], ["O", 0.7562, 0.1155, 0.7643], ["H", 0.22, 0.372, 0.2133], ["H", 0.5164, 0.5296, 0.2014], ["H", 0.2847, 0.8661, 0.2211], ["H", 0.4669, 0.9802, 0.2675], ["H", 0.2781, 0.0166, 0.9212], ["H", 0.8546, 0.0046, 0.8928], ["H", 0.8436, 0.4747, 0.9133], ["H", 0.423, 0.4529, 0.9073]]}, "definitions": "The barrier for holes is the channel's valence edge less the insulator's, and that for electrons is the insulator's conduction edge less the channel's. By our own rule, the glass's valence edge passes over one filled level for every 20 anions, which in oxides usually puts it 0.2 to 0.7 eV under the highest, and with nitrogen can put it further. Its conduction edge passes over up to as many empty levels that are spread over fewer than ten atoms.", "run_times": ["r²SCAN and HSE06 on the channel in our DFT code, 2 runs (3 to 12 atoms): 17 to 235 s each on 16 vCPUs (AMD EPYC, Intel Xeon).", "melt, quench and vibrations of the glass with PET-MAD, 6 runs (132 atoms): 2,167 to 2,276 s each on 4 vCPUs (AMD EPYC).", "r²SCAN relaxation of the glass in our DFT code, 6 runs (132 atoms): 111 to 925 s each on 16 vCPUs (AMD EPYC, Intel Xeon).", "levels of the glass in our DFT code, once with HSE06 and twice with dielectric-dependent PBE0, 6 runs (132 atoms): 323 to 548 s each on 16 vCPUs (AMD EPYC).", "melt and quench of the film with PET-MAD, 16 runs (192 atoms): 2,750 to 3,723 s each on 4 vCPUs (AMD EPYC).", "relaxation of the sheet on the film with PET-MAD and D3, 16 runs (228 atoms): 575 to 1,003 s each on 4 vCPUs (AMD EPYC).", "r²SCAN+rVV10 relaxation of the stack in our DFT code, 16 runs (228 atoms): 122 to 346 s each on 16 vCPUs (AMD EPYC, Intel Xeon)."]}